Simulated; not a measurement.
{"step": "CH3OH* → CH3* + OH*", "covered_by": "cod*, 2 in the cell, or 1.3 a nm²", "abbreviations": {"cod": "1,5-cyclooctadiene, C8H12"}, "face": "Ru(0001)", "about": "Part of a network of reactions for the thermal atomic layer deposition of Ru on itself. The slab was cut from the crystal at rev-vdW-DF2's lattice (a = 2.711, c = 4.276 Å), and is 6.4 Å thick, with its lowest 50% of atoms held. In rev-vdW-DF2's tests of this slab with Cl, CO and an adatom, a finer k-mesh than the energies' moved an energy of adsorption by up to 0.01 eV (0.5%), a wider cell (where the site was the same) by 0.01 eV (0.6%), and more held layers by 0.07 eV (3.3%), where the percentages are of those energies' mean size.", "method": "Plane-wave PAW DFT in our DFT code. rev-vdW-DF2 made the structures and vibrations, from starts that learned potentials proposed, and r²SCAN+rVV10, optB88-vdW and RPBE are single points on those structures. optB88-vdW is close kin to rev-vdW-DF2, so their agreement shows little. RPBE has no dispersion, so it binds large fragments too weakly, to the slab and to each other. A star marks what is adsorbed. Energies are electronic, with no zero-point energy unless they say so. PET-MAD ran with D3 dispersion. The slab is Ru100, with its lowest 50 atoms held, in a cell of 1.59 nm² by 25 Å, with a dipole correction. Its k-mesh is 2×2 shifted for structures and 3×3 shifted for energies, which are extrapolated from a Gaussian smearing of 0.2 eV. Each energy had a search for lower electronic states. rev-vdW-DF2's also tested for a magnet, and the other methods have spin only where it found one. In a bond or a structure the slab's atoms are marked (s) and the layer's (l), and z is from the slab's highest atom under the layer alone. Atoms count as bonded within 1.22 times the sum of their covalent radii plus 0.1 Å, and hollows of different stacking aren't told apart. Wavenumbers are with the slab held still, so by the reduced mass the stretch of a bond to one of its atoms is too low, by up to about half where that atom is much the lighter. The layer is held still too, so the stretch of a heavy atom's bond to one of its light atoms can be several times too low. The layer's copies are spectators, and whatever the equation names is added to them. Every structure has that same count, which stay whole on the slab but are arranged anew, and its energy is taken against the layer alone, as its own search arranged it, which needn't be the lowest way. What is added can squeeze the spectators into the rest of a small cell, which can cost more than on a wide face at this coverage. Only a metal atom that is added, bare or in a complex, may bond to spectators, and not if one of its ligands is their like. Any other bond to one counts as another species, and so as another step. Whether such a layer would form, or last at a process's temperature, isn't tested here. Each reactant and product is at its lowest found, in a cell of its own with the whole layer.", "the_layer_alone_in_rev-vdW-DF2": {"copies_by_their_bonds": {"C to 2 Ru (×4); H to 1 Ru (×4)": 1, "C to 1 Ru (×4); H to 1 Ru (×2)": 1}}, "search": "The learned potential PET-MAD began 36 scans and 80 guesses with the bonds half made, tried tops in 144 further arrangements of the spectators, and refined the lowest. DFT tried 3 of its lowest paths, and a lower one may exist. Moves between sites, of the spectators too, are taken to be faster than the step.", "known_errors": ["Against 15 barriers of small molecules on Ru, Rh, Ir and NiAl, derived from measurements (three are those of functionals that match molecular beams, one of them RPBE), the mean absolute error was 0.41 eV (46% of the mean size) in rev-vdW-DF2, 0.50 (55%) in r²SCAN+rVV10, 0.35 (39%) in optB88-vdW and 0.16 (18%) in RPBE. On average rev-vdW-DF2 put the 7 from the gas 0.56 eV (77%) too low, the 5 splittings on the surface 0.29 eV (31%) too low and the 3 recombinations 0.28 eV (22%) too high. In rev-vdW-DF2, 29 differences between them of over 0.2 eV (0.87 on average) were 58% off, and 86% had the right sign. So rev-vdW-DF2 missed our pass mark (0.2 eV and 25%, with differences under 50% off and 85% right in sign). RPBE met it. Trends between faces are barely tested. No measured case had a halogen, a precursor or a large ligand, or was on Mo or a silicide.", "That check is of clean faces. Among spectators only two values were checked, water's binding among O on Ru and CO's barrier to burning among O on Rh (with 0.44 of a layer, against the measured 0.5), and the mean absolute error was 0.18 eV (20% of the mean size) in rev-vdW-DF2, 0.33 (37%) in r²SCAN+rVV10, 0.18 (21%) in optB88-vdW and 0.27 (30%) in RPBE. These are too few for a pass.", "A lower arrangement may exist. A fragment that is no step's reactant has seldom had such a start.", "Of 161 random states and tops on covered faces, a search twice as long from another seed found one lower by over 0.1 eV for 29 (18%), by 1.12 eV at most, and only a higher one for 25. It found one for 1 of the 2 that had none.", "In 14 random cases with no spin in the narrower cells, VASP's r²SCAN+rVV10 gave the saddles' heights over their two ends within 0.008 eV of this program's on average (1.0% of their mean size), and 0.04 eV at worst."], "outcome": "The top is a saddle that was converged on DFT's forces, with a negative curvature along its mode. DFT relaxations from its two sides gave the structures before and after it. Those could stop at 0.05 eV/Å, so either may be a shelf and no true minimum.", "top_above_the_reactants_eV": {"covered": {"rev-vdW-DF2": 1.56, "r²SCAN+rVV10": 1.56, "optB88-vdW": 1.57, "RPBE": 1.6, "range": "0.04 eV, 3% of their mean size (0.01 eV without RPBE)"}, "clean": {"rev-vdW-DF2": 1.68, "r²SCAN+rVV10": 1.83, "optB88-vdW": 1.67, "RPBE": 1.82}}, "top_above_the_free_molecule_eV": {"covered": {"rev-vdW-DF2": 0.95, "r²SCAN+rVV10": 0.81, "optB88-vdW": 0.92, "RPBE": 1.63, "range": "0.82 eV, 76% of their mean size (0.14 eV without RPBE)", "signs": "agree"}, "clean": {"rev-vdW-DF2": 0.92, "r²SCAN+rVV10": 0.91, "optB88-vdW": 0.88, "RPBE": 1.7}}, "top_above_the_products_eV": {"covered": {"rev-vdW-DF2": 2.28, "r²SCAN+rVV10": 2.38, "optB88-vdW": 2.12, "RPBE": 1.97, "range": "0.41 eV, 19% of their mean size (0.26 eV without RPBE)"}, "clean": {"rev-vdW-DF2": 2.64, "r²SCAN+rVV10": 2.95, "optB88-vdW": 2.5, "RPBE": 2.38}}, "reaction_energy_eV": {"covered": {"rev-vdW-DF2": -0.72, "r²SCAN+rVV10": -0.83, "optB88-vdW": -0.55, "RPBE": -0.37, "range": "0.46 eV, 74% of their mean size (0.28 eV without RPBE)", "signs": "agree"}, "clean": {"rev-vdW-DF2": -0.96, "r²SCAN+rVV10": -1.12, "optB88-vdW": -0.83, "RPBE": -0.56}}, "rise_of_the_top_from_the_clean_face_eV": {"rev-vdW-DF2": 0.03, "r²SCAN+rVV10": -0.1, "optB88-vdW": 0.04, "RPBE": -0.07, "range": "0.14 eV, of values near zero (0.14 eV without RPBE)", "signs": "differ"}, "rates": {"about": "By transition-state theory, at kT/h over the highest in free energy of the top and the two sides, with no tunnelling, diffusion or count of equivalent paths. Where two fragments meet, a constant is per site, and is to be multiplied by both coverages. The adsorbate's atoms vibrate harmonically on a rigid slab, with imaginary modes and those under 50 cm⁻¹ raised to that, which understates the entropy of what is loosely bound. They leave out the layer's own vibrations and the entropy of its arrangements.", "°C": [200, 300, 400], "forward": {"rev-vdW-DF2_zero_point_change_to_the_top_eV": -0.17, "rev-vdW-DF2_prefactor_over_the_top_at_300_°C_per_s": "1.3e+13", "log10_rate_constant_per_s": {"rev-vdW-DF2": [-1.9, 0.9, 2.8], "r²SCAN+rVV10": [-1.8, 0.9, 2.8], "optB88-vdW": [-2.0, 0.7, 2.7], "RPBE": [-2.3, 0.5, 2.5], "range": [0.5, 0.4, 0.3], "range_without_RPBE": [0.2, 0.2, 0.1]}}, "backward": {"rev-vdW-DF2_zero_point_change_to_the_top_eV": 0.01, "rev-vdW-DF2_prefactor_over_the_top_at_300_°C_per_s": "1.5e+14", "log10_rate_constant_per_s": {"rev-vdW-DF2": [-10.3, -5.9, -2.9], "r²SCAN+rVV10": [-11.4, -6.9, -3.7], "optB88-vdW": [-8.6, -4.5, -1.7], "RPBE": [-7.0, -3.2, -0.5], "range": [4.4, 3.7, 3.2], "range_without_RPBE": [2.8, 2.4, 2.0]}}, "from_the_gas": {"about": "Of an ideal gas that is trapped at every collision, and then either leaves or takes this step, on 15 sites a nm². It assumes a free way to where the path begins, which may be a ready hole in the layer, so the real chance may be orders of magnitude lower.", "collisions_per_site_and_s_at_10_Pa": [14000.0, 13000.0, 12000.0], "log10_chance_per_collision_if_the_way_in_is_free": {"rev-vdW-DF2": [-12.0, -10.2, -8.9], "r²SCAN+rVV10": [-10.5, -9.0, -7.9], "optB88-vdW": [-11.6, -9.9, -8.7], "RPBE": [-19.2, -16.2, -14.0], "range": [8.7, 7.2, 6.1], "range_without_RPBE": [1.5, 1.2, 1.0]}}}, "in_rev-vdW-DF2": {"apart": {"CH3OH*": "O to 1 Ru", "CH3*": "C to 3 Ru", "OH*": "O to 2 Ru"}, "along_the_path": {"before": {"eV_against_the_top_on_the_structures_mesh": -1.45, "parting_C1–O5_Å": 1.44, "bonded": "no bond to the slab"}, "top": {"eV_against_the_top_on_the_structures_mesh": 0.0, "parting_C1–O5_Å": 2.2, "bonded": "O to 2 Ru"}, "after": {"eV_against_the_top_on_the_structures_mesh": -2.04, "parting_C1–O5_Å": 3.45, "bonded": "C to 1 Ru; O to 2 Ru"}}, "at_the_top": {"bonds_to_the_slab_Å": {"O5–Ru(s)": [2.19, 2.29]}, "own_bonds_Å": {"C1–H2": 1.09, "C1–H3": 1.09, "C1–H4": 1.09, "O5–H6": 0.98}, "bader_charge_e": -0.4, "bader_charges_e": {"C1": -0.04, "H2": 0.03, "H3": 0.04, "H4": 0.03, "O5": -0.99, "H6": 0.52}, "work_function_eV": {"the_layer_alone": 3.68, "with_it": 3.61}, "moment_of_the_cell_μB": 0.57, "wavenumbers_cm-1": "384i 52 92 135 155 174 291 470 513 595 742 783 1359 1369 3013 3180 3191 3458", "to_the_nearest_spectators_Å": ["O5–H(l) 2.44", "H3–H(l) 2.97"], "structure_Å": "C1 0.00 0.00 3.17; H2 0.49 -0.95 3.37; H3 0.57 0.77 2.65; H4 -0.86 0.28 3.77; O5 -1.05 -0.62 1.33; H6 -1.06 -1.55 1.64; Ru(s) -2.47 -0.48 -0.46; Ru(s) 0.19 -0.43 -0.47; H(l) -1.39 1.79 1.42; H(l) 2.85 -0.63 1.37"}}, "notes": ["Some of the clean face's values are from a cell of another width."], "run_times": ["a search for a fragment's layers with the learned potential PET-MAD (260 atoms): 7,534 s on 16 vCPUs (AMD EPYC).", "anneals by molecular dynamics, and relaxations with a learned potential, and not DFT (140 atoms): 61 s on one shared H100.", "relaxations with a learned potential, and not DFT (140 atoms): 1 s on one shared H100.", "rev-vdW-DF2 relaxation of a slab in our DFT code, 4 runs (140 atoms): 224 to 499 s each on 16 vCPUs (AMD EPYC).", "rev-vdW-DF2 single point on a slab in our DFT code, with a search for lower electronic states, 3 runs (140 to 146 atoms): 154 to 1,228 s each on 16 vCPUs (AMD EPYC, Intel Xeon).", "a search for a fragment's poses with the learned potential PET-MAD (106 atoms): 218 s on 16 vCPUs (AMD EPYC).", "a search for a step's saddles with the learned potential PET-MAD, 2 runs (106 to 146 atoms): 7,180 to 8,299 s each on 16 vCPUs (Intel Xeon).", "a search for a fragment's poses among spectators with the learned potential PET-MAD (146 atoms): 580 s on 16 vCPUs (Intel Xeon).", "rev-vdW-DF2 search for a saddle and its ends in our DFT code, with the learned potential PET-MAD choosing the steps, 2 runs (146 atoms): 4,332 to 12,908 s each on 16 vCPUs (Intel Xeon).", "r²SCAN+rVV10 single point on a slab in our DFT code, with a search for lower electronic states (140 atoms): 619 s on 16 vCPUs (AMD EPYC).", "optB88-vdW single point on a slab in our DFT code, with a search for lower electronic states (140 atoms): 165 s on 16 vCPUs (AMD EPYC).", "RPBE single point on a slab in our DFT code, with a search for lower electronic states (140 atoms): 106 s on 16 vCPUs (AMD EPYC).", "r²SCAN+rVV10 single point on a slab in our DFT code, with a search for lower electronic states, 2 runs (146 atoms): 548 to 1,073 s each on 32 vCPUs (AMD EPYC, Intel Xeon).", "optB88-vdW single point on a slab in our DFT code, with a search for lower electronic states, 2 runs (146 atoms): 435 to 526 s each on 32 vCPUs (AMD EPYC, Intel Xeon).", "RPBE single point on a slab in our DFT code, with a search for lower electronic states, 2 runs (146 atoms): 260 to 267 s each on 32 vCPUs (AMD EPYC).", "rev-vdW-DF2 force constants of an adsorbate by finite differences in our DFT code, 2 runs (146 atoms): 2,182 to 3,539 s each on 16 vCPUs (Intel Xeon).", "rev-vdW-DF2 single point on a slab in our DFT code, with a search for lower electronic states (146 atoms): 898 s on 32 vCPUs (Intel Xeon)."]}